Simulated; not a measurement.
{"subject": "A substitution in water: the Si–O bond of C=C(C)C(=O)OC[Si:1](C)(OC)[O:2]C, attacked in water by H₃O⁺ (hydrolysis), with 3 further water molecules", "context": "The etchant is met in acid baths. Clusters and etchants are crossed systematically, so this needn't be a workable etch, and one step's rate isn't a film's etch rate.", "cluster_smiles": "C=C(C)C(=O)OC[Si:1](C)(OC)[O:2]C", "etchant_smiles": "[OH3+:3]", "numbered_atoms": "1 is the centre, 2 leaves it, and 3 or an atom like it attacks. Protons on N, O, S and halogens are free to move, so the names are of the starting forms.", "total_charge": 1, "method": {"search": "A learned potential (OrbMol-v2), with a correction for the solvent that we fitted to DFT, searched at random for the complexes, intermediates and saddles, with protons passing directly or by way of the other molecules. It kept only paths on which the named etchant breaks the named bond, though a water may bind the centre too, and which leave the cluster's other bonds whole. So an attack by another of the molecules, on another bond or on a capping group may be faster. Most of that search ran on a quicker network that we taught to copy the potential, which then refined the lowest. All structures are closed shells, so no path by way of radicals, or of the solid's own electrons and holes, was searched.", "structures_and_vibrations": "B3LYP-D4 in PySCF, in a C-PCM continuum of water with SMD's radii (but at least 2 Å for metals), then converged the lowest candidates, followed each saddle downhill to both its ends by relaxations in short steps, and gave the vibrations, by differences of its forces. Its basis is def2-SVP on H to F, and def2-TZVP on heavier atoms without the main groups' f functions, with diffuse functions on N, chalcogens and halogens. Every structure, vibration and energy here is from DFT or beyond. ", "energies": "Final energies are single points by PySCF, in the def2-TZVPD basis with density fitting, in SMD's continuum of water at 25 °C, with SMD18's radii for Br and I and at least 2 Å for each metal. Elements past Kr have def2's scalar-relativistic core potentials, and there is no other relativity, no spin–orbit coupling and no counterpoise correction. The second continuum is C-PCM, with 1.2 times the van der Waals radii (1.32 Å for H, and at least 2.4 Å for metals) and no surface tensions. The values in a vacuum are on the same structures. There most ions with two or more negative charges don't bind their last electrons, which only the basis holds in. CCSD(T) is a composite estimate of its basis limit in a vacuum, with ωB97M-V's solvation energy added: Hartree–Fock in quadruple zeta, MP2's correlation extrapolated from triple and quadruple zeta (both by PySCF), and Psi4's DLPNO-CCSD(T) less its local MP2 in triple zeta, with its normal cut-offs, but for a tight one on pairs and looser ones on triples. The bases are jun-cc-pV(n+d)Z for H, B to F and Al to Cl, cc-pwCVnZ for the d block, and aug-cc-pwCVnZ less its highest diffuse shell for the heavier p block, with core potentials from Cu on. The d block's outer cores and the heavier p block's d shells are correlated, and other cores are frozen. On 14 small reactions of ours, the local approximation was 0.014 eV (0.6% of their mean size) from canonical CCSD(T) on average, and at most 0.04 eV (3%), and bound every complex a little too weakly.", "charges_and_bond_orders": "Charges, Wiberg's bond orders (both in intrinsic atomic orbitals) and frontier levels are ωB97M-V's in SMD. Atoms are numbered by their lines in that point's own structure, and angles are in degrees.", "free_energies": "A free energy adds to each method's energy the zero-point and thermal terms of a rigid rotor and harmonic oscillator, with Grimme's free-rotor entropy for soft modes, at 1 mol/L. Each state is the lowest arrangement that was found for it, with no symmetry number or entropy of conformers, so values are for one bond. Changes of conformer and of hydrogen bonds, the moves of protons away from an intermediate's centre or within the reactants' and products' complexes, and a metal's uptake of water are all taken to be fast.", "barriers_and_rates": "The barrier is the largest rise in free energy along the path, from the separate reactants, their complex, or any intermediate that is reached before that rise's top. B3LYP-D4, with estimated thermal terms, judges which minima off the path are so reached. But where such a minimum seemed deep enough to raise the barrier, and its way in lay within about 30 kJ/mol of that top, ωB97M-V at 25 °C settles it for all methods. Every method's barrier is along the path that is lowest by ωB97M-V, which needn't be its own lowest. Rates are Eyring's, with no tunnelling or recrossing. The continuum is that of pure water at 25 °C at every temperature, which is a rough stand-in for a hot or concentrated bath, and its own entropy is counted in the energy. Bringing molecules together costs a gas's entropy here, so a barrier from the separate reactants probably grows too fast with temperature, by roughly 15 kJ/mol in 100 K, and these rates give no reliable activation energy."}, "known_errors": "These calculations missed their check against measurements, in every method. On 31 measured rates of molecules in water, ωB97M-V's barriers are 13 kJ/mol (17%) off on average, which is over a hundredfold in rate. It orders 49 of 53 clearly different pairs of molecules' rates rightly, but its differences are about as far off as the measured ones are large. Against 19 etch rates of Si, Ge and their compounds, each taken as one site's barrier, it's 27 kJ/mol (30%) off, and orders only 16 of 21 clear pairs rightly, so it doesn't predict selectivities. Its 22 activation energies are 30 kJ/mol (51%) too low on average. No molecule tested an oxidation, fluoride's attack on Si, or any bond of Si or Ge but Si–O, and nothing tested HfO₂, ZrO₂, a low-k film or any III–V compound but AlN. For Si–O bonds, ωB97M-V's barriers are 13 kJ/mol (19%) too high on average for four methylsiloxanes with H₃O⁺ and OH⁻, but 30 (30%) too low against six etch rates of silica. Water's own path also runs in such a bath, so a barrier above water's doesn't mean that this etchant slows the step. In our own tests, three new searches in place of the one, with an earlier and less thorough way of following them up, moved 102 barriers by 4 kJ/mol (6%) on average, 13 of them by over 10, and by at most 26. Converging and vibrating the structures again in a triple-zeta basis on every atom moved 21 smaller cases' barriers by 1.2 kJ/mol (1.4%) on average, and by at most 4. The forces leave out the grid's response. Adding it, on a finer grid, moved 34 structures' free energies by 0.3 kJ/mol on average (0.4% of a typical barrier), and by at most 3.", "separate_reactants": {"about": "The zero of every level is the cluster alone at 1 mol/L, and the etchant together with its waters at 1 mol/L, each in the continuum.", "cluster": {"centre": "Si8", "centre's_charge": 1.68, "centre's_neighbours": [{"atoms": "Si8–O12", "group": "O(C), which leaves", "length_ang": 1.656, "bond_order": 0.74, "charge": -0.75, "hydrogen_bonds_accepted": 0}, {"atoms": "Si8–C7", "group": "CH₂(O)", "length_ang": 1.898, "bond_order": 0.77, "charge": -0.47, "angle_from_the_leaving_atom": 102}, {"atoms": "Si8–C9", "group": "CH₃", "length_ang": 1.847, "bond_order": 0.83, "charge": -0.92, "angle_from_the_leaving_atom": 112}, {"atoms": "Si8–O10", "group": "O(C)", "length_ang": 1.65, "bond_order": 0.74, "charge": -0.76, "hydrogen_bonds_accepted": 0, "angle_from_the_leaving_atom": 110}], "highest_filled_eV": -9.888, "lowest_empty_eV": 0.735}, "etchant_with_its_waters": {"molecules": "H₃O⁺ + 3 H₂O", "highest_filled_eV": -12.24, "imaginary_modes_counted_as_real_per_cm": ["30i"]}}, "mechanism": "associative: the centre takes a new group, and the bond breaks afterwards", "lowest_path_found": [{"point": "the reactants' complex", "molecules": "SiC₈H₁₆O₄ + H₃O⁺ + 3 H₂O", "free_energy_at_25_C_kJ_per_mol": {"ωB97M-V": 22.6, "PBE0-D3(BJ)": 12.8, "r²SCAN-D4": 14.1, "LC-ωPBE-D3(BJ)": 23.0, "ωB97M-V in C-PCM": 27.1}, "energy_without_thermal_terms_by_ωB97M-V_kJ_per_mol": -54.8, "centre": "Si8", "centre's_charge": 1.69, "centre's_neighbours": [{"atoms": "Si8–O12", "group": "O(C), which leaves", "length_ang": 1.661, "bond_order": 0.7, "charge": -0.72, "hydrogen_bonds_accepted": 1}, {"atoms": "Si8–C7", "group": "CH₂(O)", "length_ang": 1.888, "bond_order": 0.78, "charge": -0.47, "angle_from_the_leaving_atom": 112}, {"atoms": "Si8–C9", "group": "CH₃", "length_ang": 1.846, "bond_order": 0.83, "charge": -0.93, "angle_from_the_leaving_atom": 111}, {"atoms": "Si8–O10", "group": "O(C)", "length_ang": 1.653, "bond_order": 0.74, "charge": -0.72, "hydrogen_bonds_accepted": 1, "angle_from_the_leaving_atom": 105}]}, {"point": "saddle 1", "what": "Between the two ends of its descents, Si8–O14 forms and H36 moves from O17 to O12.", "unstable_mode_per_cm": "96i", "that_mode_mostly_changes": ["Si8–O14", "O17–H36"], "free_energy_at_25_C_kJ_per_mol": {"ωB97M-V": 62.6, "PBE0-D3(BJ)": 66.7, "r²SCAN-D4": 62.0, "LC-ωPBE-D3(BJ)": 69.1, "ωB97M-V in C-PCM": 65.7}, "energy_without_thermal_terms_by_ωB97M-V_kJ_per_mol": -12.3, "centre": "Si8", "centre's_charge": 1.64, "centre's_neighbours": [{"atoms": "Si8–O12", "group": "OH(C), which leaves", "length_ang": 1.79, "bond_order": 0.51, "charge": -0.59, "hydrogen_bonds_accepted": 0}, {"atoms": "Si8–C7", "group": "CH₂(O)", "length_ang": 1.894, "bond_order": 0.81, "charge": -0.45, "angle_from_the_leaving_atom": 98}, {"atoms": "Si8–C9", "group": "CH₃", "length_ang": 1.848, "bond_order": 0.87, "charge": -0.9, "angle_from_the_leaving_atom": 101}, {"atoms": "Si8–O10", "group": "O(C)", "length_ang": 1.646, "bond_order": 0.76, "charge": -0.72, "hydrogen_bonds_accepted": 1, "angle_from_the_leaving_atom": 96}, {"atoms": "Si8–O14", "group": "OH₂", "length_ang": 2.45, "bond_order": 0.16, "charge": -0.76, "hydrogen_bonds_accepted": 0, "angle_from_the_leaving_atom": 177}], "other_changing_bonds": [{"atoms": "O12–H36", "length_ang": 1.091, "bond_order": 0.54}, {"atoms": "O17–H36", "length_ang": 1.367, "bond_order": 0.29}]}, {"point": "intermediate 1", "what": "an adduct", "molecules": "SiC₈H₁₉O₅⁺ + 3 H₂O", "free_energy_at_25_C_kJ_per_mol": {"ωB97M-V": 60.0, "PBE0-D3(BJ)": 63.8, "r²SCAN-D4": 60.7, "LC-ωPBE-D3(BJ)": 65.3, "ωB97M-V in C-PCM": 66.3}, "energy_without_thermal_terms_by_ωB97M-V_kJ_per_mol": -25.5, "centre": "Si8", "centre's_charge": 1.62, "centre's_neighbours": [{"atoms": "Si8–O12", "group": "OH(C), which leaves", "length_ang": 1.893, "bond_order": 0.41, "charge": -0.57, "hydrogen_bonds_accepted": 0}, {"atoms": "Si8–C7", "group": "CH₂(O)", "length_ang": 1.905, "bond_order": 0.79, "charge": -0.45, "angle_from_the_leaving_atom": 92}, {"atoms": "Si8–C9", "group": "CH₃", "length_ang": 1.857, "bond_order": 0.85, "charge": -0.9, "angle_from_the_leaving_atom": 95}, {"atoms": "Si8–O10", "group": "O(C)", "length_ang": 1.66, "bond_order": 0.73, "charge": -0.72, "hydrogen_bonds_accepted": 1, "angle_from_the_leaving_atom": 88}, {"atoms": "Si8–O14", "group": "OH₂", "length_ang": 2.011, "bond_order": 0.35, "charge": -0.7, "hydrogen_bonds_accepted": 0, "angle_from_the_leaving_atom": 177}]}, {"point": "saddle 2", "what": "Between the two ends of its descents, Si8–O12 breaks and H35 moves from O14 to O16.", "unstable_mode_per_cm": "145i", "that_mode_mostly_changes": ["O16–H35", "Si8–O12", "O14–H35"], "free_energy_at_25_C_kJ_per_mol": {"ωB97M-V": 64.3, "PBE0-D3(BJ)": 66.0, "r²SCAN-D4": 63.2, "LC-ωPBE-D3(BJ)": 68.2, "ωB97M-V in C-PCM": 71.6}, "energy_without_thermal_terms_by_ωB97M-V_kJ_per_mol": -7.1, "centre": "Si8", "centre's_charge": 1.63, "centre's_neighbours": [{"atoms": "Si8–O12", "group": "OH(C), which leaves", "length_ang": 2.329, "bond_order": 0.19, "charge": -0.59, "hydrogen_bonds_accepted": 0}, {"atoms": "Si8–C7", "group": "CH₂(O)", "length_ang": 1.887, "bond_order": 0.81, "charge": -0.44, "angle_from_the_leaving_atom": 80}, {"atoms": "Si8–C9", "group": "CH₃", "length_ang": 1.849, "bond_order": 0.87, "charge": -0.89, "angle_from_the_leaving_atom": 83}, {"atoms": "Si8–O10", "group": "O(C)", "length_ang": 1.664, "bond_order": 0.72, "charge": -0.71, "hydrogen_bonds_accepted": 2, "angle_from_the_leaving_atom": 82}, {"atoms": "Si8–O14", "group": "OH₂", "length_ang": 1.791, "bond_order": 0.52, "charge": -0.72, "hydrogen_bonds_accepted": 0, "angle_from_the_leaving_atom": 177}], "other_changing_bonds": [{"atoms": "O14–H35", "length_ang": 1.116, "bond_order": 0.51}, {"atoms": "O16–H35", "length_ang": 1.322, "bond_order": 0.32}]}, {"point": "the products' complex", "molecules": "SiC₇H₁₄O₄ + CH₅O⁺ + 3 H₂O", "free_energy_at_25_C_kJ_per_mol": {"ωB97M-V": 22.9, "PBE0-D3(BJ)": 14.6, "r²SCAN-D4": 14.7, "LC-ωPBE-D3(BJ)": 22.6, "ωB97M-V in C-PCM": 24.1}, "energy_without_thermal_terms_by_ωB97M-V_kJ_per_mol": -49.3, "centre": "Si8", "centre's_charge": 1.67, "centre's_neighbours": [{"atoms": "Si8–O12", "group": "OH₂(C), which leaves", "length_ang": 3.742, "bond_order": 0, "charge": -0.47, "hydrogen_bonds_accepted": 0}, {"atoms": "Si8–C7", "group": "CH₂(O)", "length_ang": 1.896, "bond_order": 0.78, "charge": -0.47}, {"atoms": "Si8–C9", "group": "CH₃", "length_ang": 1.843, "bond_order": 0.85, "charge": -0.92}, {"atoms": "Si8–O10", "group": "O(C)", "length_ang": 1.662, "bond_order": 0.73, "charge": -0.73, "hydrogen_bonds_accepted": 1}, {"atoms": "Si8–O14", "group": "OH", "length_ang": 1.662, "bond_order": 0.72, "charge": -0.86, "hydrogen_bonds_accepted": 1}]}], "barrier": {"at_25_C_kJ_per_mol": {"ωB97M-V": 64.3, "PBE0-D3(BJ)": 66.7, "r²SCAN-D4": 63.2, "LC-ωPBE-D3(BJ)": 69.1, "ωB97M-V in C-PCM": 71.6}, "range_over_the_methods_kJ_per_mol": 8.4, "that_range_as_percent_of_ωB97M-V's_barrier": 13, "by_ωB97M-V_it_runs": "from the separate reactants to saddle 2", "its_parts_by_ωB97M-V_kJ_per_mol": {"energy_in_a_vacuum": -60.8, "the_continuum": 53.7, "zero_point_energy": 10.7, "thermal_enthalpy": -4.3, "minus_T_times_entropy": 65.0}, "the_same_rise_by_the_structures'_B3LYP-D4_kJ_per_mol": 72.2}, "rates": [{"celsius": 25, "barrier_by_ωB97M-V_kJ_per_mol": 64.3, "log10_of_the_rate_per_second_with_1_mol_per_L_of_etchant": {"ωB97M-V": 1.5, "PBE0-D3(BJ)": 1.1, "r²SCAN-D4": 1.7, "LC-ωPBE-D3(BJ)": 0.7, "ωB97M-V in C-PCM": 0.3}, "log10_of_the_dilute_rate_constant_from_the_separate_reactants_by_ωB97M-V_L_per_mol_s": 1.5}, {"celsius": 80, "barrier_by_ωB97M-V_kJ_per_mol": 75.8, "log10_of_the_rate_per_second_with_1_mol_per_L_of_etchant": {"ωB97M-V": 1.7, "PBE0-D3(BJ)": 1.3, "r²SCAN-D4": 1.8, "LC-ωPBE-D3(BJ)": 0.9, "ωB97M-V in C-PCM": 0.6}}, {"celsius": 160, "barrier_by_ωB97M-V_kJ_per_mol": 92.2, "log10_of_the_rate_per_second_with_1_mol_per_L_of_etchant": {"ωB97M-V": 1.8, "PBE0-D3(BJ)": 1.4, "r²SCAN-D4": 2.0, "LC-ωPBE-D3(BJ)": 1.2, "ωB97M-V in C-PCM": 1.0}}], "net_reaction": {"about": "That bond's reaction with the neutral reagent, between separate molecules in the continuum with no explicit water, each at 1 mol/L but for water, which is pure. Against eight measured equilibria, ωB97M-V's net reactions are 28 kJ/mol (109%) too favourable for the four in which HF replaces a borate's OH, and 6 (47%) off on average for the rest.", "smiles": "C=C(C)C(=O)OC[Si](C)(OC)OC + O >> C=C(C)C(=O)OC[Si](C)(O)OC + CO", "free_energy_at_25_C_kJ_per_mol": {"ωB97M-V": -9.6, "PBE0-D3(BJ)": -11.6, "r²SCAN-D4": -11.5, "LC-ωPBE-D3(BJ)": -9.4, "CCSD(T)": -8.5, "ωB97M-V in C-PCM": -12.4}, "energy_without_thermal_terms_by_ωB97M-V_kJ_per_mol": 2.0}, "starts_in_the_search": 9067, "series": ["C=C(C)C(=O)OC[Si:1](C)(OC)[O:2]C with each etchant"], "structures_ang": {"the separate cluster": ["C 2.465 2.287 2.187", "C 2.156 1.940 0.927", "C 2.205 2.891 -0.237", "C 1.729 0.530 0.677", "O 1.651 -0.349 1.525", "O 1.424 0.312 -0.602", "C 0.938 -1.002 -0.973", "Si -0.786 -1.380 -0.273", "C -0.843 -2.742 0.974", "O -1.409 -0.031 0.444", "C -1.610 1.238 -0.181", "O -1.648 -1.765 -1.633", "C -3.012 -2.190 -1.637", "H 2.778 3.306 2.425", "H 2.412 1.564 3.005", "H 2.895 2.531 -1.017", "H 1.215 2.990 -0.708", "H 2.538 3.885 0.093", "H 1.669 -1.763 -0.658", "H 0.913 -0.985 -2.070", "H -0.284 -2.466 1.880", "H -0.395 -3.658 0.554", "H -1.882 -2.969 1.261", "H -1.297 1.231 -1.237", "H -2.677 1.503 -0.133", "H -1.025 2.003 0.353", "H -3.667 -1.420 -1.198", "H -3.316 -2.363 -2.679", "H -3.137 -3.128 -1.070"], "the reactants' complex": ["C 3.619 1.370 -0.556", "C 3.122 0.516 0.356", "C 3.549 0.498 1.797", "C 2.088 -0.489 -0.030", "O 1.595 -1.286 0.763", "O 1.741 -0.457 -1.310", "C 0.740 -1.381 -1.800", "Si -1.045 -0.825 -1.542", "C -2.143 -1.632 -2.788", "O -1.036 0.824 -1.651", "C -2.158 1.636 -2.035", "O -1.570 -1.143 0.001", "C -1.687 -2.451 0.575", "O -2.921 0.636 1.523", "O 0.431 -0.594 3.144", "O 0.303 2.395 0.169", "O -0.702 1.576 2.376", "H 3.288 1.362 -1.596", "H 4.379 2.103 -0.271", "H 3.904 -0.502 2.092", "H 4.355 1.225 1.967", "H 2.706 0.749 2.461", "H 0.910 -2.381 -1.371", "H 0.929 -1.443 -2.881", "H -1.863 -1.334 -3.810", "H -3.198 -1.362 -2.617", "H -2.056 -2.729 -2.715", "H -2.518 1.347 -3.034", "H -2.978 1.537 -1.308", "H -1.823 2.681 -2.060", "H -1.990 -2.334 1.624", "H -0.722 -2.979 0.538", "H -2.448 -3.044 0.043", "H -3.420 1.267 0.981", "H -2.524 -0.008 0.884", "H -1.635 1.259 2.073", "H 0.951 -0.890 2.361", "H 1.082 -0.458 3.850", "H 1.267 2.305 0.092", "H -0.076 1.798 -0.520", "H -0.213 0.735 2.708", "H -0.233 1.902 1.519"], "saddle 1": ["C -2.835 -0.486 -2.947", "C -2.733 -0.413 -1.610", "C -3.556 -1.238 -0.660", "C -1.730 0.536 -1.043", "O -1.023 1.286 -1.708", "O -1.673 0.474 0.284", "C -0.708 1.280 0.997", "Si 0.932 0.370 1.259", "C 1.811 0.480 2.881", "O 1.820 0.142 -0.107", "C 3.250 0.052 -0.168", "O 0.277 -1.294 1.330", "C -0.631 -1.755 2.361", "O 1.711 2.687 1.096", "O 0.905 -0.906 -2.493", "O 1.149 3.054 -1.544", "O -0.113 -2.603 -0.713", "H -2.212 0.129 -3.600", "H -3.547 -1.170 -3.416", "H -4.247 -1.886 -1.217", "H -2.915 -1.869 -0.026", "H -4.144 -0.598 0.017", "H -1.156 1.448 1.988", "H -0.600 2.251 0.505", "H 1.857 -0.499 3.381", "H 1.299 1.192 3.547", "H 2.839 0.841 2.731", "H 3.526 -0.186 -1.204", "H 3.710 1.011 0.117", "H 3.621 -0.744 0.495", "H -0.282 -1.382 3.330", "H -0.608 -2.851 2.357", "H -1.646 -1.392 2.152", "H 2.659 2.790 1.271", "H 1.591 2.928 0.142", "H 0.132 -1.865 0.411", "H 1.223 -0.387 -1.719", "H 0.204 -0.355 -2.875", "H 0.363 2.469 -1.603", "H 0.834 3.931 -1.810", "H 0.225 -2.059 -1.482", "H 0.420 -3.415 -0.702"], "intermediate 1": ["C -3.376 -1.304 -0.981", "C -2.626 -0.427 -1.671", "C -2.701 -0.259 -3.163", "C -1.651 0.457 -0.969", "O -0.936 1.256 -1.568", "O -1.629 0.308 0.349", "C -0.735 1.114 1.147", "Si 1.001 0.370 1.390", "C 1.792 0.273 3.067", "O 1.881 -0.057 0.049", "C 3.231 0.334 -0.229", "O 0.313 -1.392 1.433", "C -0.635 -1.851 2.419", "O 1.640 2.274 1.278", "O 1.043 -1.022 -2.385", "O 1.045 3.165 -1.103", "O -0.169 -2.731 -0.683", "H -3.299 -1.402 0.103", "H -4.089 -1.950 -1.500", "H -3.449 -0.941 -3.590", "H -2.972 0.776 -3.429", "H -1.727 -0.464 -3.635", "H -1.211 1.157 2.138", "H -0.716 2.134 0.748", "H 1.825 -0.751 3.462", "H 1.244 0.908 3.782", "H 2.823 0.656 3.017", "H 3.826 0.393 0.694", "H 3.672 -0.428 -0.887", "H 3.253 1.308 -0.738", "H -0.366 -1.419 3.389", "H -0.569 -2.945 2.475", "H -1.652 -1.545 2.139", "H 2.549 2.480 1.551", "H 1.480 2.714 0.381", "H 0.145 -1.893 0.545", "H 1.305 -0.572 -1.549", "H 0.409 -0.414 -2.796", "H 0.307 2.547 -1.302", "H 0.651 4.051 -1.124", "H 0.201 -2.191 -1.431", "H -1.130 -2.717 -0.819"], "saddle 2": ["C -1.021 3.819 -1.438", "C -0.752 3.640 -0.132", "C -0.361 4.753 0.799", "C -0.829 2.285 0.484", "O -0.628 2.073 1.674", "O -1.121 1.304 -0.369", "C -1.194 -0.041 0.152", "Si 0.460 -0.795 0.661", "C 1.002 -1.077 2.406", "O 0.972 -1.807 -0.556", "C 2.233 -2.495 -0.530", "O -0.949 -2.594 1.109", "C -2.085 -2.657 1.972", "O 1.590 0.531 0.245", "O 0.706 -0.638 -3.121", "O 1.708 1.538 -1.972", "O -1.128 -3.558 -1.433", "H -0.960 4.815 -1.884", "H -1.310 2.990 -2.086", "H 0.625 4.560 1.252", "H -0.322 5.711 0.262", "H -1.081 4.843 1.629", "H -1.621 -0.634 -0.666", "H -1.898 -0.066 0.996", "H 1.473 -2.067 2.496", "H 0.138 -1.055 3.087", "H 1.723 -0.315 2.735", "H 2.244 -3.244 0.275", "H 2.358 -3.000 -1.496", "H 3.061 -1.785 -0.383", "H -1.841 -2.113 2.894", "H -2.315 -3.704 2.225", "H -2.967 -2.191 1.504", "H 1.866 1.153 0.938", "H 1.647 1.023 -0.756", "H -1.145 -3.057 0.259", "H -0.233 -0.577 -3.356", "H 0.724 -1.135 -2.275", "H 1.301 0.817 -2.537", "H 1.097 2.293 -2.013", "H -0.875 -4.484 -1.572", "H -0.291 -3.058 -1.476"], "the products' complex": ["C -3.683 -0.995 0.942", "C -2.545 -1.183 1.633", "C -2.442 -1.038 3.126", "C -1.286 -1.546 0.927", "O -0.205 -1.690 1.496", "O -1.403 -1.709 -0.384", "C -0.199 -1.984 -1.143", "Si 1.012 -0.525 -1.179", "C 2.639 -0.800 -0.359", "O 1.175 -0.241 -2.808", "C 2.150 0.628 -3.400", "O 0.991 1.849 1.714", "C 2.262 2.540 1.617", "O 0.300 0.798 -0.468", "O -1.381 0.324 -3.836", "O 1.018 -0.086 3.291", "O -2.043 1.469 -1.436", "H -3.724 -1.103 -0.143", "H -4.607 -0.726 1.461", "H -1.762 -0.212 3.394", "H -3.429 -0.831 3.561", "H -2.034 -1.951 3.587", "H -0.560 -2.205 -2.155", "H 0.285 -2.889 -0.745", "H 2.500 -0.974 0.718", "H 3.295 0.076 -0.487", "H 3.145 -1.678 -0.792", "H 2.027 1.660 -3.036", "H 3.169 0.282 -3.169", "H 2.003 0.611 -4.488", "H 2.147 3.340 0.876", "H 3.048 1.837 1.311", "H 2.481 2.963 2.604", "H 0.702 1.436 0.807", "H -0.614 1.084 -0.787", "H -0.452 0.106 -3.597", "H 0.500 -0.751 2.773", "H -1.314 0.940 -4.582", "H 0.501 0.083 4.095", "H 1.010 1.062 2.420", "H -1.938 1.090 -2.346", "H -2.738 0.938 -1.016"]}, "run_times": ["search by a learned potential (OrbMol-v2) plus a model of solvation (42 atoms): 1,208 s on 32 vCPUs (AMD EPYC).", "convergence of saddles, with the descents to their ends, by B3LYP-D4 in C-PCM water, in PySCF, 2 runs (42 atoms): 1,563 to 1,784 s each on 16 vCPUs (AMD EPYC).", "relaxation of the lowest candidates by B3LYP-D4 in C-PCM water, in PySCF, 4 runs (42 atoms): 919 to 1,194 s each on 16 vCPUs (AMD EPYC, Intel Xeon).", "vibrations by B3LYP-D4 in C-PCM water, in PySCF, 12 runs (42 atoms): 733 to 1,610 s each on 32 vCPUs (AMD EPYC, Intel Xeon).", "def2-TZVPD single points in PySCF, in four functionals in SMD water, and in ωB97M-V also in C-PCM and a vacuum, 6 runs (42 atoms): 832 to 1,020 s each on 16 vCPUs (AMD EPYC, Intel Xeon).", "search by a learned potential (OrbMol-v2) plus a model of solvation, 4 runs (13 to 29 atoms): 116 to 637 s each on 16 vCPUs (AMD EPYC, Intel Xeon).", "relaxation of the lowest candidates by B3LYP-D4 in C-PCM water, in PySCF, 2 runs (26 to 29 atoms): 558 to 587 s each on 8 vCPUs (AMD EPYC).", "vibrations by B3LYP-D4 in C-PCM water, in PySCF, 2 runs (26 to 29 atoms): 614 to 1,207 s each on 16 vCPUs (AMD EPYC).", "relaxation of the lowest candidates by B3LYP-D4 in C-PCM water, in PySCF, 3 runs (3 to 13 atoms): 15 to 107 s each on 4 vCPUs (AMD EPYC).", "vibrations by B3LYP-D4 in C-PCM water, in PySCF, 3 runs (3 to 13 atoms): 7 to 149 s each on 4 vCPUs (AMD EPYC, Intel Xeon).", "search by a learned potential (OrbMol-v2) plus a model of solvation, 2 runs (3 to 6 atoms): 10 to 13 s each on 4 vCPUs (AMD EPYC).", "def2-TZVPD single points in PySCF, in four functionals in SMD water, and in ωB97M-V also in C-PCM and a vacuum (29 atoms): 885 s on 8 vCPUs (AMD EPYC).", "def2-TZVPD single points in PySCF, in four functionals in SMD water, and in ωB97M-V also in C-PCM and a vacuum, 4 runs (3 to 26 atoms): 18 to 875 s each on 4 vCPUs (AMD EPYC, Intel Xeon)."]}